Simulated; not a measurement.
{"formula": "Cs3KMn2Cl8", "space_group": "P-3m1", "property": "band gap", "method": {"name": "HSE06, without phonons or spin–orbit coupling", "program": "dft"}, "notes": ["Excitations within a partly filled d shell can absorb light far below this gap.", "The remaining notes are on the crystal's structure and ground state.", "r²SCAN+U+rVV10 can choose the wrong magnetic order, or give one to a crystal that really has none."], "caution": "The crystal's structure or ground state is in some doubt; see the notes after the results.", "values": {"band_gap_eV": 5.41, "gap_type": "direct", "valence_top_at": "Γ", "conduction_bottom_at": "Γ", "least_direct_gap_eV": 5.41, "sizes_of_the_largest_moments_within_atomic_spheres_μB": {"Mn": 4.29}}, "structure": {"cell": {"a": 7.47, "c": 9.747}, "sites": [["Cs", "1a", 0, 0, 0], ["Cs", "2d", "1/3", "2/3", 0.3821], ["K", "1b", 0, 0, 0.5], ["Mn", "2d", "1/3", "2/3", 0.8093], ["Cl", "2d", "1/3", "2/3", 0.0458], ["Cl", "6i", 0.1698, 0.8302, 0.6998]], "relaxed_in": "r²SCAN+U+rVV10 (U = 1.7 eV on Mn)", "starting_structure": "a calculated one from the Alexandria database"}, "ground_state": {"method": "r²SCAN+U+rVV10", "program": "dft", "energy_above_hull_meV_per_atom": 66, "band_gap_eV": 4.65, "magnetic_order": "antiferromagnetic", "kind_of_order_is_decided_in_this_method": false}, "notes_on_the_results": {"notes": ["The valence bands are as high at A, to within 0.01 eV.", "The remaining notes are on the crystal's structure and ground state.", "The magnetic order is undecided, since the lowest states are too close to rank with confidence.", "The gap depends on the order: in r²SCAN+U+rVV10 and on the same k-points, another state, with a net moment of 10.0 μB per formula unit, has a gap that is 0.06 eV narrower."], "on_the_method": {"known_error": "We have no test on such salts of divalent manganese, and in our tests on ten ionic halides without moments, to which it gave 4 to 6 eV, HSE06 was 1.1 to 2.6 eV narrower than the measured band gap."}}, "run_times": {"this_property": ["HSE06 single point with band energies (14 atoms, 18 k-points, bands at 2 k-points, spin-polarised): 53 s on 16 vCPUs (Intel Xeon)."]}}